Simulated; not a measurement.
{"formula": "Na2TlAg3Cl6", "space_group": "C2/m", "property": "refractive index and optical absorption", "method": {"name": "r²SCAN+rVV10 by independent particles, moved to HSE06's gap, without excitons, local fields, phonons or spin–orbit coupling", "program": "dft", "known_error": "In our tests on 54 crystals with direct gaps over 1.2 eV, it missed the refractive index measured below the gap by 3% on average, while Abbe numbers were about a quarter too high, and absorption near the edge was often only half the measured."}, "notes": ["If p, d or f levels of Tl form a band edge, spin–orbit coupling mixes them, which can brighten a weak or forbidden transition, though not one that parity forbids, and can shrink the spread between polarisations.", "The onsets share the error of HSE06's gap. In our tests on 80 compounds of Cu or Ag, HSE06 missed the measured gap by 0.35 eV on average, and was usually too narrow.", "In our tests on five halides of Tl or Pb, HSE06's gap with the coupling was 0.4 to 1.0 eV narrower than the measured one.", "Coordinates of k are in the reciprocal axes of the conventional cell.", "The remaining notes are on the crystal's structure and ground state.", "r²SCAN+rVV10 puts Cu's and Ag's filled d levels too high, so such a compound's gap is typically 1 to 2 eV too narrow, and can close."], "caution": "Some of these results are doubtful; see the notes after them.", "values": {"refractive_index_at_long_wavelengths": 1.95, "electronic_permittivity": 3.81, "refractive_index_at_589_nm": 2.01, "refractive_index_at_589_nm_by_polarisation": {"along b": 2.0, "at 39° from a": 2.0, "at 51° from c": 2.03}, "birefringence_at_long_wavelengths": 0.03, "birefringence_at_589_nm": 0.035, "abbe_number": 23, "onset_of_direct_absorption_at_1_per_μm_eV": 3.97, "onset_above_band_gap_eV": 0.47, "onset_of_direct_absorption_at_10_per_μm_eV": 4.41, "direct_absorption_at_589_nm_per_μm": 0, "efficiency_of_an_ideal_solar_cell_0.5_μm_thick_by_direct_absorption_percent": 0.0}, "structure": {"cell": {"a": 17.184, "b": 4.016, "c": 8.124, "beta": 101.51}, "sites": [["Na", "4i", 0.3303, 0, 0.6593], ["Tl", "2a", 0, 0, 0], ["Ag", "2c", 0, 0, 0.5], ["Ag", "4i", 0.3378, 0, 0.169], ["Cl", "4i", 0.1663, 0, 0.5824], ["Cl", "4i", 0.1802, 0, 0.0954], ["Cl", "4i", 0.4974, 0, 0.2802]], "relaxed_in": "r²SCAN+rVV10", "starting_structure": "a calculated one from the Alexandria database"}, "ground_state": {"method": "r²SCAN+rVV10", "program": "dft", "energy_above_hull_meV_per_atom": 41, "magnetic_order": "none"}, "notes_on_the_results": {"notes": ["Every transition is moved up by 0.78 eV, which makes the least direct gap 3.95 eV, as in HSE06. The band gap in HSE06 is 3.50 eV, and without phonons nothing is absorbed between the two.", "The transition across r²SCAN+rVV10's least direct gap, at a point near k = (0.94, 0.12, −0.49), is weak: its Kane energy 2|p|²/m is 0.67 eV, as a mean over polarisations. The first transition at that point whose mean Kane energy is 1 eV or more lies 0.66 eV higher.", "Some polarisation reaches 1 per μm at 3.95 eV, and at 4.18 eV all of them do, a spread of 0.23 eV. The first polarisation lies at 38° from c and the last along b, 90° apart.", "Up to 11 eV, the mean ε₂, smoothed by 0.1 eV, has peaks of 2.1 at 4.7 eV, 3.5 at 6.2 eV and 4.0 at 8.8 eV.", "Spin–orbit coupling, which is left out, narrows the least direct gap by 0.13 eV, and may move the onsets by as much."]}, "run_times": {"this_property": ["HSE06 single point with band energies (12 atoms, 36 k-points, bands at 7 k-points): 26 s on 16 vCPUs (Intel Xeon).", "r²SCAN+rVV10 single point with independent-particle optics (12 atoms, 80 k-points, 117 bands, k·p interpolation between the k-points): 1.7 min on 4 vCPUs (Intel Xeon).", "r²SCAN+rVV10 single point with independent-particle optics (12 atoms, 80 k-points, 1 k-point for the optics, 24 empty bands): 54 s on 4 vCPUs (Intel Xeon).", "Together these used 17 vCPU-minutes."]}}